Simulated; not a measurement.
{"formula": "C7H11NOS", "space_group": "P-1", "property": "refractive index and optical absorption", "method": {"name": "r²SCAN+rVV10 by independent particles, moved to HSE06's gap, without excitons, local fields, phonons or spin–orbit coupling", "program": "dft", "known_error": "In our tests on three crystals of molecules or rare-gas atoms the refractive index was 6 to 9% too high, partly because their relaxed cells are denser than the measured ones."}, "notes": ["The onsets rest on HSE06's gap, which is too narrow in such crystals, and leave out excitons, which lower a real edge and so take back much of that error, or reverse it. In our two tests, that gap lay 0.3 and 0.4 eV above the measured edge of absorption.", "Coordinates of k are in the reciprocal axes of the conventional cell.", "The remaining notes are on the crystal's structure and ground state.", "In a crystal of molecules, the gap in r²SCAN+rVV10 was typically 35 to 45% narrower than by G₀W₀ in our tests."], "caution": "Some of these results are doubtful; see the notes after them.", "values": {"refractive_index_at_long_wavelengths": 1.71, "electronic_permittivity": 2.92, "refractive_index_at_589_nm": 1.73, "refractive_index_at_589_nm_by_polarisation": {"at 34° from c": 1.69, "at 35° from a": 1.73, "at 5° from b": 1.77}, "birefringence_at_long_wavelengths": 0.075, "birefringence_at_589_nm": 0.081, "abbe_number": 49, "onset_of_direct_absorption_at_1_per_μm_eV": 5.69, "onset_above_band_gap_eV": 0.48, "onset_of_direct_absorption_at_10_per_μm_eV": 6.27, "direct_absorption_at_589_nm_per_μm": 0, "efficiency_of_an_ideal_solar_cell_0.5_μm_thick_by_direct_absorption_percent": 0.0}, "structure": {"cell": {"a": 5.44, "b": 6.192, "c": 10.877, "alpha": 102.76, "beta": 90.19, "gamma": 100.42}, "sites": [["C", "2i", 0.0387, 0.3434, 0.1602], ["C", "2i", 0.0622, 0.0467, 0.8138], ["C", "2i", 0.1287, 0.2528, 0.3722], ["C", "2i", 0.1309, 0.1788, 0.2281], ["C", "2i", 0.1862, 0.1093, 0.6963], ["C", "2i", 0.1995, 0.7838, 0.9119], ["C", "2i", 0.4397, 0.2629, 0.7212], ["H", "2i", -0.0248, 0.1862, 0.8626], ["H", "2i", -0.002, 0.4921, 0.2261], ["H", "2i", 0.0563, 0.1872, 0.6509], ["H", "2i", 0.171, 0.4042, 0.0944], ["H", "2i", 0.1842, 0.4346, 0.4064], ["H", "2i", 0.2504, 0.1693, 0.4184], ["H", "2i", 0.319, 0.1554, 0.2006], ["H", "2i", 0.3904, 0.114, 0.9431], ["H", "2i", 0.422, 0.8199, 0.2443], ["H", "2i", 0.4276, 0.4144, 0.7931], ["H", "2i", 0.4941, 0.6877, 0.3648], ["O", "2i", 0.3357, 0.704, 0.9746], ["N", "2i", 0.2382, 0.9974, 0.8992], ["S", "2i", 0.1914, 0.8387, 0.5882]], "relaxed_in": "r²SCAN+rVV10", "starting_structure": "a measured one from the Crystallography Open Database"}, "ground_state": {"method": "r²SCAN+rVV10", "program": "dft", "energy_above_hull_meV_per_atom": 103, "magnetic_order": "none"}, "notes_on_the_results": {"notes": ["Every transition is moved up by 1.01 eV, which makes the least direct gap 5.22 eV, as in HSE06. That is also its band gap, to within 0.02 eV.", "The transition across r²SCAN+rVV10's least direct gap, at the zone-boundary point k = (0.5, −0.5, 0.5), is weak: its Kane energy 2|p|²/m is 0.05 eV, as a mean over polarisations. The first transition at that point whose mean Kane energy is 1 eV or more lies 1.66 eV higher.", "Direct absorption that is under 1 per μm, but can still matter in a thick piece, begins at the least direct gap of 5.22 eV.", "Some polarisation reaches 1 per μm at 5.24 eV, but from 5.46 to 5.62 eV none does, and only at 5.82 eV do they all. The first polarisation lies at 24° from a and the last at 40° from b, 86° apart. In between, the strongest absorption falls back to 0.33 per μm, at 5.52 eV.", "Up to 12 eV, the mean ε₂, smoothed by 0.1 eV, has peaks of 2.1 at 7.1 eV and 2.5 at 8.5 eV.", "A weaker band lies below the main absorption, and the onset at 1 per μm may be either's.", "The remaining notes are on the crystal's structure and ground state.", "Its volume ends 7% smaller than in the measured structure from which it began. The calculation leaves out thermal and zero-point expansion."]}, "run_times": {"this_property": ["HSE06 single point with band energies (42 atoms, 18 k-points, bands at 6 k-points): 18 s on 16 vCPUs (AMD EPYC).", "r²SCAN+rVV10 single point with independent-particle optics (42 atoms, 48 k-points, 24-point k-mesh for the optics, 149 bands, k·p interpolation between the k-points): 28 s on 16 vCPUs (AMD EPYC).", "r²SCAN+rVV10 single point with independent-particle optics (42 atoms, 48 k-points, 1 k-point for the optics, 61 empty bands): 11 s on 16 vCPUs (AMD EPYC).", "Together these used 15 vCPU-minutes."]}}